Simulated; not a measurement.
{"step": "TiHF* → TiF* + H*", "face": "TiN(100)", "about": "Part of a network of reactions for the thermal atomic layer deposition of TiN on itself. The slab was cut from the crystal at rev-vdW-DF2's lattice (a = 4.230 Å), and is 6.4 Å thick, with its lowest 50% of atoms held and N and Ti outermost. In rev-vdW-DF2 it had the lowest surface energy of 6 endings with the film's own formula, of 6 low-index faces that aren't polar, each in its smallest cell. In rev-vdW-DF2's tests of this slab with Cl, CO and an adatom, a finer k-mesh than the energies' moved an energy of adsorption by up to 0.03 eV (1.4%), a wider cell (where the site was the same) by 0.010 eV (0.5%), and more held layers by 0.12 eV (6.2%), where the percentages are of those energies' mean size. Its low work function can bring the program's warning of density in the vacuum, but 7.5 Å more vacuum moved the energies of NH₃, NH₂ and Br by under 0.001 eV (0.1% of their binding). Vibrations are taken on a rigid slab, so by the reduced mass the stretch of a bond to one of its N, other than H's, can be a quarter or more too low.", "method": "Plane-wave PAW DFT in our DFT code. rev-vdW-DF2 made the structures and vibrations, from starts that learned potentials proposed, and r²SCAN+rVV10, optB88-vdW and RPBE are single points on those structures. optB88-vdW is close kin to rev-vdW-DF2, so their agreement shows little, and RPBE has no dispersion, so it binds large fragments too weakly. A star marks what is adsorbed. Each fragment is alone in its cell on a clean face, where a film that grows is crowded and rough. Energies are electronic, with no zero-point energy unless they say so. The slab is Ti48N48, with its lowest 48 atoms held, in a cell of 1.07 nm² by 22.5 Å, with a dipole correction. Its k-mesh is 2×2 shifted for structures and 3×3 for energies, which are extrapolated from a Gaussian smearing of 0.2 eV. Each energy had a search for lower electronic states. rev-vdW-DF2's also tested for a magnet, and the other methods have spin only where it found one. Wavenumbers are with the slab held still, so by the reduced mass the stretch of a bond to one of its atoms is too low, by up to about half where that atom is much the lighter. Reactants and products are each at their lowest found, and apart, from runs that aren't among those timed here. Atoms count as bonded within 1.22 times the sum of their covalent radii plus 0.1 Å, and hollows of different stacking aren't told apart.", "search": "The learned potential PET-MAD began 18 scans and 40 guesses with the bonds half made, and refined the lowest, which it also tried at 24 other places. Another learned potential climbed from 32 copies of the lowest tops. DFT tried 4 of the lowest paths, and a lower one may exist. Moves between sites and conformers are taken to be faster than the step. One calculator jumped between all these structures, which is the likely cause of any warning on its trajectory's energy.", "known_errors": ["Against 15 barriers of small molecules on Ru, Rh, Ir and NiAl, derived from measurements (three are those of functionals that match molecular beams, one of them RPBE), the mean absolute error was 0.41 eV (46% of the mean size) in rev-vdW-DF2, 0.50 (55%) in r²SCAN+rVV10, 0.35 (39%) in optB88-vdW and 0.16 (18%) in RPBE. On average rev-vdW-DF2 put the 7 from the gas 0.56 eV (77%) too low, the 5 splittings on the surface 0.29 eV (31%) too low and the 3 recombinations 0.28 eV (22%) too high. In rev-vdW-DF2, 29 differences between them of over 0.2 eV (0.87 on average) were 58% off, and 86% had the right sign. So rev-vdW-DF2 missed our pass mark (0.2 eV and 25%, with differences under 50% off and 85% right in sign). RPBE met it. Trends between faces are barely tested. No measured case had a halogen, a precursor or a large ligand, or was on Mo or a silicide.", "In all 26 whole reactions that were checked against tabulated enthalpies (of metal halides, carbonyls and RuO₄), all four methods put the way from the gaseous precursor to the film too far uphill, by a mean 1.6 to 1.9 eV a molecule (47% to 57% of the mean size). Their spread doesn't show this error, and how it's shared among the steps is unknown.", "A random 162 steps were searched again on PET-MAD alone, about three times as hard and from another seed. In rev-vdW-DF2 its top was over 0.1 eV lower (about 14% of a typical barrier) in 24, and that much higher in 11. Only 10 of the lower ones were converged saddles that lead to the products, and those were at most 0.5 eV lower.", "As a test of the program alone, VASP made r²SCAN+rVV10 single points on the same structures for 1099 steps of smaller fragments without spin. Its barriers differed from our DFT code's by a mean 0.004 eV (0.6% of their mean size), and by at most 0.03."], "outcome": "The top is a saddle that was converged on DFT's forces, with a negative curvature along its mode. DFT relaxations from its two sides gave the structures before and after it. Those could stop at 0.05 eV/Å, so either may be a shelf and no true minimum.", "top_above_the_reactants_eV": {"rev-vdW-DF2": 1.7, "r²SCAN+rVV10": 1.75, "optB88-vdW": 1.68, "RPBE": 1.57, "range": "0.18 eV, 11% of their mean size (0.07 eV without RPBE)"}, "reaction_energy_eV": {"rev-vdW-DF2": 1.27, "r²SCAN+rVV10": 1.37, "optB88-vdW": 1.28, "RPBE": 1.05, "range": "0.32 eV, 26% of their mean size (0.10 eV without RPBE)", "signs": "agree"}, "rates": {"about": "By transition-state theory, at kT/h over the highest in free energy of the top and the two sides, with no tunnelling, diffusion or count of equivalent paths. Where two fragments meet, a constant is per site, and is to be multiplied by both coverages. The adsorbate's atoms vibrate harmonically on a rigid slab, with imaginary modes and those under 50 cm⁻¹ raised to that, which understates the entropy of what is loosely bound.", "°C": [200, 300, 400], "forward": {"rev-vdW-DF2_zero_point_change_to_the_top_eV": -0.04, "rev-vdW-DF2_prefactor_over_the_top_at_300_°C_per_s": "7.4e+12", "log10_rate_constant_per_s": {"rev-vdW-DF2": [-4.9, -1.7, 0.5], "r²SCAN+rVV10": [-5.4, -2.2, 0.1], "optB88-vdW": [-4.7, -1.6, 0.6], "RPBE": [-3.5, -0.6, 1.4], "range": [1.9, 1.6, 1.3], "range_without_RPBE": [0.7, 0.6, 0.5]}}, "backward": {"rev-vdW-DF2_zero_point_change_to_the_top_eV": -0.01, "rev-vdW-DF2_prefactor_over_the_top_at_300_°C_per_s": "2.0e+12", "log10_rate_constant_per_s": {"rev-vdW-DF2": [7.9, 8.7, 9.2], "r²SCAN+rVV10": [8.4, 9.1, 9.6], "optB88-vdW": [8.2, 8.9, 9.4], "RPBE": [6.9, 7.8, 8.5], "range": [1.5, 1.3, 1.1], "range_without_RPBE": [0.5, 0.4, 0.4]}}}, "in_rev-vdW-DF2": {"apart": {"TiHF*": "Ti to 1 N and 4 Ti; F to 1 Ti; H to 1 Ti", "TiF*": "Ti to 2 N and 2 Ti", "H*": "H to 1 Ti"}, "along_the_path": {"before": {"eV_against_the_top_on_the_structures_mesh": -1.72, "parting_Ti1–H3_Å": 1.87, "bonded": "Ti to 1 N and 4 Ti; F to 1 Ti; H to 1 Ti"}, "top": {"eV_against_the_top_on_the_structures_mesh": 0.0, "parting_Ti1–H3_Å": 4.14, "bonded": "Ti to 1 N and 4 Ti; H to 1 Ti"}, "after": {"eV_against_the_top_on_the_structures_mesh": -0.23, "parting_Ti1–H3_Å": 4.83, "bonded": "Ti to 1 N and 4 Ti; F to 1 Ti; H to 1 Ti"}}, "at_the_top": {"bonds_to_the_slab_Å": {"Ti1–N(s)": [1.9], "Ti1–Ti(s)": [2.56, 2.73, 3.23, 3.41], "H3–Ti(s)": [1.77]}, "own_bonds_Å": {"Ti1–F2": 1.85}, "bader_charge_e": -0.13, "bader_charges_e": {"Ti1": 1.11, "F2": -0.73, "H3": -0.5}, "work_function_eV": {"clean": 3.17, "with_it": 3.8}, "d_band_centre_of_the_bonded_atoms_when_clean_eV": 0.79, "moment_of_the_cell_μB": 0.25, "largest_move_of_a_slab_atom_Å": 0.24, "wavenumbers_cm-1": "69i 82 112 197 314 460 473 572 1451", "structure_Å": "Ti1 0.00 0.00 1.78; F2 -0.93 1.43 2.49; H3 2.24 -3.48 1.86; Ti(s) -1.11 2.39 -0.09; Ti(s) 1.52 0.78 -0.14; Ti(s) -2.83 -0.18 -0.13; Ti(s) -0.33 -1.94 -0.12; N(s) -0.65 0.24 0.01; Ti(s) 2.22 -3.46 0.08"}}, "run_times": ["a search for a fragment's poses with the learned potential PET-MAD (99 atoms): 98 s on 16 vCPUs (Intel Xeon).", "a search for a step's saddles with the learned potential PET-MAD (99 atoms): 788 s on 16 vCPUs (AMD EPYC).", "rev-vdW-DF2 search for a saddle and its ends in our DFT code, with the learned potential PET-MAD choosing the steps, 2 runs (99 atoms): 1,616 to 1,869 s each on 16 vCPUs (AMD EPYC, Intel Xeon).", "rev-vdW-DF2 relaxation of a slab in our DFT code (96 atoms): 72 s on 16 vCPUs (Intel Xeon).", "rev-vdW-DF2 single point on a slab in our DFT code, with a search for lower electronic states, 3 runs (96 to 99 atoms): 50 to 2,449 s each on 16 vCPUs (AMD EPYC, Intel Xeon).", "r²SCAN+rVV10 single point on a slab in our DFT code, with a search for lower electronic states, 2 runs (96 to 99 atoms): 131 to 1,675 s each on 16 vCPUs (AMD EPYC, Intel Xeon).", "optB88-vdW single point on a slab in our DFT code, with a search for lower electronic states, 2 runs (96 to 99 atoms): 105 to 1,077 s each on 16 vCPUs (Intel Xeon).", "RPBE single point on a slab in our DFT code, with a search for lower electronic states, 2 runs (96 to 99 atoms): 47 to 1,193 s each on 16 vCPUs (Intel Xeon).", "searches for saddles and their ends with a learned potential, and not DFT (99 atoms): 23 s on one shared H100.", "rev-vdW-DF2 force constants of an adsorbate by finite differences in our DFT code (99 atoms): 503 s on 16 vCPUs (AMD EPYC)."]}